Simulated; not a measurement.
{"material": "amorphous SiO₂/largely crystalline HfO₂ with an oxide layer of 75% Ga and 25% Sc", "family": "dipole layers between amorphous silica and largely crystalline hafnia", "design": {"dopant": "Sc", "codopant": "Ga", "share": 75}, "added_cations_1e14_per_cm2": {"Ga": 5.44, "Sc": 1.81}, "method": "Learned potentials made this structure. NEP89 quenched the two films, and PET-MAD relaxed them, and then, with every mass set to 25 u, melted the middle of the stack at 5000 K, held it at 3200 K for 4.5 ps, cooled it to 1400 K in 9 ps and then to 100 K, and relaxed it. r²SCAN at 500 eV (PAW, Γ point, dipole correction) then relaxed it for up to 12 steps, towards 0.12 eV/Å. Atoms tagged 0 stayed where the potentials put them, and those tagged 2 moved as one body. The undoped stacks' and crystalline oxides' values were calculated beforehand in the DFT code, with the same PAW files. A threshold shift is the vacuum step of a blank, which is the same stack with a layer of HfO₂, less this stack's.", "check_against_measurements": "This method missed its check: for six elements, differences between mean shifts were 0.32 V off, where 0.25 was allowed and predicting no change gives 0.44. That supports a large change's direction, and not its size. The other quantities are unchecked. No measured shift was compared for Ga. Measured with Sc alone, in other stacks: −0.05 V for a whole film of its oxide, with fixed charge taken out (Adachi et al., ECS Transactions 11(4), 157, 2007).", "limits": "There is no silicon channel, gate metal or fixed charge, and the layer was put at the interface by hand. The potentials have no explicit long-range electrostatics. PET-MAD's energies favour large dipoles more than r²SCAN's do, so it probably exaggerates differences between layers. The slab's free faces can set its gap. The melt's height is fixed by an assumed volume for each oxide, which the added thickness mostly repeats.", "note": "This is one small glass. Its step scatters from glass to glass by 0.6 to 1.2 V, depending on the layer, so only the mean of many is a prediction. A state's shares are as the DFT code divides it among the atoms, and another division would give other shares.", "zero_of_the_shifts": "The blank only adds HfO₂ to HfO₂, which should shift nothing, yet its vacuum step lies 0.26 ± 0.05 V from that of the stack with no layer, for an unknown cause. So the zero of these shifts is unsure by about that much, and those from the blank were mostly more negative than the measured ones.", "threshold_shift_of_all_cells_V": {"mean": 0.043, "standard_error": 0.068, "cells": 127, "mean_from_the_stack_with_no_layer": 0.308}, "r2SCAN": {"vacuum_step_hafnia_less_silica_eV": -0.915, "slab_gap_eV": 3.655, "highest_filled_state_shares": {"O": 0.95, "Si": 0.0, "Hf": 0.04, "Ga": 0.01, "Sc": 0.0}, "lowest_empty_state_shares": {"O": 0.59, "Si": 0.06, "Hf": 0.11, "Ga": 0.2, "Sc": 0.02}, "threshold_shift_V": -1.084, "largest_force_left_eV_per_angstrom": 0.091, "dopants": {"Ga": {"effective_coordination_number": 3.67, "oxygen_bond_angstrom": 1.844, "share_of_its_oxygens_on_Si": 0.42, "share_of_its_oxygens_on_Hf": 0.53}, "Sc": {"effective_coordination_number": 4.48, "oxygen_bond_angstrom": 2.077, "share_of_its_oxygens_on_Si": 0.33, "share_of_its_oxygens_on_Hf": 0.56}}, "Si_O_Si_bridges": 41, "oxygens_on_one_Si": 14, "O_O_bonds": 0}, "HSE06_on_that_structure": {"vacuum_step_hafnia_less_silica_eV": -0.994, "slab_gap_eV": 4.735}, "structure_from_the_learned_potentials": {"cell_angstrom": [10.5, 10.5, 29.0], "elements": "O O O O Si O O Si O O O Si O O Si O O Si O O O O O O O O O O Si O Si O Si O O Si O Si O O O O Si O Si O O Si O O Si Si Si O O Si O O O O O Si Si O Si Si O Si Si Si O O O O O O O O O O O Hf Hf O Hf Hf O O O O O O O O O O O O O Hf O Hf O Hf O O O Hf O O O O Hf O O O O O Hf O Hf O Hf Hf Hf Hf Hf Hf Hf Hf O O O Hf Hf O O Hf O O O Hf O Hf O O Ga Ga O O O O Sc Ga Sc O O O Ga Ga O Ga O O", "tags": "10111101010011110011001101001001100010001001010101010111000000010100100111211111222121211122212122222212121112221111221211211111212212222222111211111111111111111111", "positions_angstrom": [[0.933, 1.752, 10.151], [8.316, 8.392, 5.587], [4.639, 3.847, 12.092], [1.091, 0.242, 12.335], [1.48, 1.689, 11.685], [7.999, 2.848, 12.514], [6.318, 6.711, 5.408], [4.115, 2.423, 12.653], [1.421, 1.264, 5.662], [5.823, 0.521, 10.775], [6.534, 1.057, 6.087], [5.37, 5.598, 6.1], [4.46, 9.028, 10.005], [4.468, 5.342, 9.867], [5.962, 0.102, 12.35], [0.869, 2.935, 12.485], [9.181, 1.003, 5.728], [1.27, 0.757, 8.959], [5.257, 9.178, 12.729], [1.521, 0.404, 19.197], [0.269, 9.429, 5.863], [5.67, 9.144, 5.895], [10.374, 8.382, 12.135], [2.91, 7.356, 9.079], [2.613, 5.385, 7.703], [6.857, 4.853, 11.171], [7.86, 4.992, 8.264], [8.038, 2.604, 7.445], [5.251, 5.14, 11.301], [3.978, 0.631, 5.863], [2.709, 4.539, 6.319], [9.189, 6.406, 9.943], [2.871, 8.691, 9.989], [3.137, 3.019, 6.616], [5.168, 0.045, 8.16], [8.206, 8.943, 8.487], [1.681, 9.755, 9.558], [0.126, 0.5, 6.246], [1.202, 4.577, 5.726], [2.591, 0.856, 8.032], [3.106, 1.766, 11.564], [9.595, 8.329, 7.908], [6.825, 8.054, 6.169], [5.051, 6.492, 12.208], [2.78, 1.459, 6.531], [5.247, 1.364, 13.106], [8.992, 4.563, 5.925], [8.277, 4.142, 11.65], [10.44, 6.802, 5.934], [8.49, 6.975, 15.947], [10.389, 5.257, 6.407], [1.275, 9.125, 12.456], [3.793, 6.082, 8.544], [7.501, 0.003, 12.81], [9.147, 3.822, 10.279], [5.821, 7.671, 13.046], [3.939, 5.173, 5.431], [8.042, 10.459, 7.921], [7.034, 8.044, 7.798], [0.086, 0.824, 7.858], [4.993, 6.322, 7.5], [9.786, 8.22, 6.293], [7.77, 4.099, 6.914], [7.286, 9.18, 9.856], [9.235, 4.966, 9.134], [5.734, 9.922, 9.59], [6.305, 4.276, 6.256], [5.329, 0.082, 6.537], [9.93, 2.307, 15.98], [7.97, 1.132, 6.81], [10.423, 5.112, 8.042], [2.438, 8.446, 11.535], [7.017, 0.039, 18.963], [10.174, 5.746, 17.641], [5.698, 7.103, 23.538], [10.02, 7.062, 19.854], [4.482, 3.76, 19.983], [6.932, 3.46, 19.719], [4.61, 0.029, 19.948], [2.32, 5.632, 18.99], [8.46, 1.852, 21.776], [1.74, 8.848, 23.164], [4.326, 0.1, 22.065], [1.992, 8.521, 18.499], [9.574, 3.602, 22.065], [3.32, 3.826, 18.375], [5.738, 5.346, 21.582], [3.188, 6.898, 16.274], [3.183, 2.671, 13.979], [9.71, 1.535, 17.426], [8.139, 7.098, 23.59], [2.888, 0.099, 23.589], [3.211, 5.35, 21.776], [4.732, 5.382, 17.851], [0.447, 7.101, 23.536], [9.746, 3.615, 19.954], [5.698, 3.599, 23.54], [0.49, 8.848, 21.579], [2.888, 3.599, 23.592], [1.739, 5.349, 23.164], [8.139, 0.099, 23.588], [6.992, 8.848, 23.165], [9.419, 8.887, 18.005], [1.74, 1.847, 23.164], [9.63, 0.161, 19.991], [0.488, 5.35, 21.578], [9.109, 5.263, 12.509], [3.451, 7.17, 18.254], [2.989, 5.512, 13.965], [3.211, 1.851, 21.776], [8.462, 8.849, 21.775], [8.459, 5.35, 21.774], [8.506, 7.063, 18.174], [7.475, 9.972, 15.801], [1.417, 3.268, 18.708], [6.955, 2.043, 17.432], [8.139, 3.601, 23.592], [5.738, 1.841, 21.582], [1.996, 6.962, 14.766], [0.488, 1.84, 21.58], [5.92, 1.819, 19.376], [7.235, 7.06, 19.808], [6.991, 1.848, 23.166], [5.982, 8.783, 19.392], [8.99, 7.073, 11.76], [0.429, 5.169, 19.402], [3.254, 0.012, 18.266], [6.136, 5.259, 19.499], [4.325, 3.601, 22.068], [0.091, 1.836, 19.387], [2.888, 7.099, 23.59], [5.739, 8.847, 21.582], [3.302, 3.768, 16.339], [9.576, 0.1, 22.063], [6.991, 5.349, 23.166], [3.211, 8.849, 21.775], [0.448, 3.601, 23.534], [4.326, 7.101, 22.065], [5.698, 0.1, 23.538], [0.447, 0.1, 23.536], [2.832, 0.486, 16.388], [0.278, 9.053, 19.404], [7.502, 5.201, 17.916], [9.576, 7.1, 22.063], [1.698, 8.712, 13.96], [4.17, 1.908, 18.252], [7.042, 8.211, 15.784], [8.323, 1.405, 13.451], [4.489, 8.931, 17.96], [6.145, 4.262, 15.459], [9.35, 1.329, 14.859], [7.358, 7.654, 12.591], [1.537, 4.004, 13.955], [7.896, 0.354, 17.317], [4.576, 5.273, 15.612], [4.631, 7.12, 19.91], [5.741, 7.388, 14.672], [9.017, 3.71, 15.978], [2.788, 2.101, 15.719], [7.224, 3.739, 16.795], [0.48, 5.659, 14.78], [9.555, 5.513, 15.902], [0.941, 2.752, 15.563], [6.762, 7.993, 17.608]]}, "structure_after_r2SCAN": {"cell_angstrom": [10.5, 10.5, 29.0], "elements": "O O O O Si O O Si O O O Si O O Si O O Si O O O O O O O O O O Si O Si O Si O O Si O Si O O O O Si O Si O O Si O O Si Si Si O O Si O O O O O Si Si O Si Si O Si Si Si O O O O O O O O O O O Hf Hf O Hf Hf O O O O O O O O O O O O O Hf O Hf O Hf O O O Hf O O O O Hf O O O O O Hf O Hf O Hf Hf Hf Hf Hf Hf Hf Hf O O O Hf Hf O O Hf O O O Hf O Hf O O Ga Ga O O O O Sc Ga Sc O O O Ga Ga O Ga O O", "tags": "10111101010011110011001101001001100010001001010101010111000000010100100111211111222121211122212122222212121112221111221211211111212212222222111211111111111111111111", "positions_angstrom": [[0.955, 1.781, 10.131], [8.316, 8.392, 5.587], [4.612, 3.876, 12.073], [1.011, 0.252, 12.272], [1.445, 1.713, 11.689], [7.955, 2.838, 12.488], [6.318, 6.711, 5.408], [4.081, 2.476, 12.681], [1.421, 1.264, 5.662], [5.817, 0.547, 10.768], [6.534, 1.057, 6.087], [5.37, 5.598, 6.1], [4.46, 9.032, 9.996], [4.468, 5.375, 9.879], [5.938, 0.15, 12.351], [0.845, 2.959, 12.498], [9.181, 1.003, 5.728], [1.27, 0.757, 8.959], [5.243, 9.214, 12.692], [1.468, 0.625, 19.243], [0.269, 9.429, 5.863], [5.67, 9.144, 5.895], [10.408, 8.32, 12.16], [2.911, 7.362, 9.069], [2.613, 5.385, 7.703], [6.85, 4.875, 11.168], [7.86, 4.992, 8.264], [8.038, 2.604, 7.445], [5.248, 5.172, 11.315], [3.978, 0.631, 5.863], [2.709, 4.539, 6.319], [9.189, 6.406, 9.945], [2.869, 8.697, 9.983], [3.137, 3.019, 6.616], [5.168, 0.045, 8.16], [8.206, 8.943, 8.487], [1.672, 9.753, 9.541], [0.126, 0.5, 6.246], [1.202, 4.577, 5.726], [2.591, 0.856, 8.032], [3.074, 1.772, 11.621], [9.595, 8.329, 7.908], [6.825, 8.054, 6.169], [5.07, 6.516, 12.237], [2.78, 1.459, 6.531], [5.22, 1.41, 13.112], [8.992, 4.563, 5.925], [8.258, 4.139, 11.644], [10.44, 6.802, 5.934], [8.47, 7.202, 15.952], [10.389, 5.257, 6.407], [1.269, 9.154, 12.448], [3.793, 6.082, 8.544], [7.468, 0.044, 12.84], [9.135, 3.822, 10.274], [5.828, 7.724, 13.047], [3.939, 5.173, 5.431], [8.042, 10.459, 7.921], [7.034, 8.044, 7.798], [0.086, 0.824, 7.858], [4.993, 6.322, 7.5], [9.786, 8.22, 6.293], [7.77, 4.099, 6.914], [7.281, 9.187, 9.852], [9.235, 4.966, 9.134], [5.733, 9.932, 9.597], [6.305, 4.276, 6.256], [5.329, 0.082, 6.537], [9.9, 2.506, 16.002], [7.97, 1.132, 6.81], [10.423, 5.112, 8.042], [2.442, 8.483, 11.532], [6.961, 0.251, 18.997], [10.134, 5.98, 17.644], [5.632, 7.346, 23.544], [9.962, 7.301, 19.852], [4.417, 3.984, 19.986], [6.857, 3.698, 19.712], [4.548, 0.266, 19.954], [2.271, 5.866, 18.998], [8.395, 2.094, 21.781], [1.675, 9.091, 23.17], [4.261, 0.343, 22.071], [1.937, 8.756, 18.506], [9.508, 3.844, 22.071], [3.266, 4.064, 18.374], [5.673, 5.589, 21.588], [3.138, 7.07, 16.274], [3.168, 2.796, 13.999], [9.682, 1.745, 17.449], [8.074, 7.34, 23.596], [2.822, 0.342, 23.594], [3.146, 5.593, 21.782], [4.687, 5.608, 17.851], [0.381, 7.344, 23.542], [9.695, 3.854, 19.962], [5.632, 3.842, 23.546], [0.424, 9.09, 21.585], [2.823, 3.842, 23.598], [1.674, 5.592, 23.17], [8.073, 0.342, 23.594], [6.927, 9.091, 23.171], [9.348, 9.15, 18.016], [1.675, 2.09, 23.17], [9.573, 0.406, 20.0], [0.423, 5.593, 21.584], [9.106, 5.249, 12.508], [3.391, 7.403, 18.249], [2.929, 5.647, 13.966], [3.145, 2.094, 21.782], [8.397, 9.092, 21.781], [8.394, 5.593, 21.78], [8.465, 7.296, 18.181], [7.429, 10.207, 15.807], [1.369, 3.506, 18.725], [6.928, 2.233, 17.471], [8.073, 3.844, 23.598], [5.673, 2.084, 21.588], [1.941, 7.083, 14.778], [0.422, 2.083, 21.586], [5.849, 2.05, 19.379], [7.184, 7.302, 19.812], [6.925, 2.09, 23.172], [5.922, 9.007, 19.398], [8.985, 7.06, 11.769], [0.384, 5.403, 19.413], [3.189, 0.222, 18.29], [6.074, 5.502, 19.506], [4.26, 3.843, 22.074], [0.048, 2.076, 19.409], [2.823, 7.342, 23.596], [5.673, 9.09, 21.588], [3.267, 3.977, 16.339], [9.511, 0.343, 22.069], [6.926, 5.592, 23.172], [3.145, 9.092, 21.781], [0.382, 3.844, 23.54], [4.26, 7.344, 22.071], [5.633, 0.343, 23.544], [0.382, 0.342, 23.542], [2.728, 0.688, 16.429], [0.222, 9.302, 19.413], [7.459, 5.435, 17.925], [9.511, 7.343, 22.069], [1.72, 8.835, 13.963], [4.11, 2.134, 18.245], [7.014, 8.431, 15.784], [8.24, 1.448, 13.536], [4.435, 9.154, 17.963], [6.119, 4.434, 15.504], [9.344, 1.522, 14.877], [7.367, 7.693, 12.59], [1.489, 4.126, 13.926], [7.878, 0.532, 17.362], [4.564, 5.465, 15.63], [4.565, 7.348, 19.912], [5.747, 7.514, 14.681], [8.985, 3.902, 16.015], [2.768, 2.3, 15.76], [7.202, 3.935, 16.85], [0.42, 5.784, 14.768], [9.502, 5.71, 15.915], [0.912, 2.948, 15.582], [6.713, 8.223, 17.604]]}, "run_times": ["melt and quench of 2 cells with the learned potential PET-MAD, 64 runs (164 atoms): 2,055 to 5,384 s each on 4 vCPUs (AMD EPYC, Intel Xeon).", "r²SCAN relaxation, 128 runs (164 atoms): 103 to 858 s each on 16 vCPUs (AMD EPYC, Intel Xeon).", "HSE06 single point, 4 runs (164 atoms): 388 to 704 s each on 16 vCPUs (AMD EPYC, Intel Xeon)."]}